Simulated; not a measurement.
{"material": "amorphous In₁₄Ga₈Te₇₃Se₅", "family": "selector and phase-change alloys", "design": {"base": "Te", "second": "Se", "second_percent": 5, "third": "In", "third_percent": 14, "fourth": "Ga", "fourth_percent": 8}, "nominal_atomic_percent": {"Ga": 8.0, "In": 14.0, "Se": 5.0, "Te": 73.0}, "method": "One cell of this glass. A learned potential (a NEP) made a melt of about 100 atoms at 1400 K. The DFT code then cooled it on r²SCAN+rVV10's own forces, from 1200 to 300 K at 14 K/ps under 0.3 GPa, at Γ, with large-core PAW datasets, a cutoff of 300 eV, a smearing of 0.15 eV, steps of 10 fs and a loose convergence of the electrons. It then relaxed the atoms and the volume at 0 K, with its usual datasets. One cell's values scatter about the glass's. The load was chosen to bring six trial glasses near their measured densities when a learned potential cooled them. So fast a quench leaves more disorder than a real glass has, and the composition may really crystallise or unmix. The DFT code calculated the cells in r²SCAN+rVV10 at Γ, without spin. A cell counts as relaxed if no force is over 0.15 eV/Å. A learned potential proposes how the ions follow a strain or a field, and directions in which it slides are pinned. That can leave one cell's modulus a fifth too high. The moduli are Voigt's averages, an upper bound. Neighbours are counted within 0.4 Å of the sum of their covalent radii but not across four-membered rings, and their means are over the atoms. The mean bond length averages each kind of bond's median. The formation energy is from the elements' crystals, in the same build and at the same cutoff but on their own k-meshes, with no correction. The electrons' responses are plain r²SCAN's. ε∞ and the Born charges are by perturbation theory, on a shifted 2×2×2 mesh. The spectrum is the DFT code's, of independent electrons on a 2×2×2 mesh, with the empty bands raised by HSE06's shift. Tauc's line is fitted where α is 100,000 to 400,000 per cm. The index is at 1550 nm, from that spectrum alone. The index leaves out the defects' absorption, below the Tauc gap or under 0.25 eV in r²SCAN. From that cut up to the foot of the range of Tauc's fit, or to 0.2 eV above the cut if that is higher, ε₂ is capped by a curve of Tauc's form, (1 − cut/E)², which is scaled to meet the spectrum there, so that ε₂ falls to zero with no step. That shape is a choice. The cut, and the share of ε₂ that the cap keeps, are the whole glass's. A nearly gapless cell's index can be a fifth from the others'. In plain r²SCAN this cell's gap is 0.71 eV at Γ, but 0.64 eV on the spectrum's mesh, so a gap at Γ overstates its band gap.", "check_against_measurements": "None of these values has been checked against measurements.", "atoms_in_the_cell": {"Ga": 8, "In": 14, "Se": 5, "Te": 73}, "density_g_per_cm3": 5.57, "youngs_modulus_gpa": null, "mean_coordination": 2.86, "mean_bond_length_angstrom": 2.789, "formation_energy_ev_per_atom": -0.152, "static_dielectric_constant": 26.03, "refractive_index": 3.738, "tauc_gap_ev": 1.041, "bulk_modulus_gpa": null, "shear_modulus_gpa": null, "electronic_dielectric_constant": 13.003, "hse06_gap_between_levels_at_gamma_ev": 1.013, "failures": [], "structure_relaxed_by_dft": {"cubic_cell_side_angstrom": 15.241, "positions_angstrom": {"Ga": [[4.634, 2.352, 2.532], [6.265, 4.198, 11.442], [3.721, 3.043, 10.091], [13.639, 12.339, 11.305], [7.334, 4.174, 7.732], [6.736, 1.229, 5.391], [12.139, 14.1, 3.076], [13.262, 8.922, 10.168]], "In": [[9.973, 1.696, 5.973], [8.219, 4.385, 14.543], [6.083, 10.245, 7.068], [8.45, 8.84, 14.284], [6.553, 12.738, 12.875], [10.551, 10.918, 11.52], [0.48, 12.432, 1.714], [9.438, 10.874, 3.679], [2.172, 14.339, 10.754], [12.795, 10.012, 2.528], [4.103, 4.873, 14.215], [0.858, 7.783, 2.924], [12.244, 6.398, 1.044], [2.967, 7.984, 5.95]], "Se": [[6.044, 3.104, 13.678], [3.174, 7.24, 14.939], [6.116, 2.756, 9.426], [14.789, 11.086, 3.711], [12.983, 10.142, 12.264]], "Te": [[3.841, 5.432, 6.671], [10.516, 1.076, 3.146], [7.773, 3.681, 5.201], [9.671, 4.271, 8.969], [5.59, 10.575, 11.268], [8.028, 0.344, 7.479], [8.66, 0.267, 14.048], [0.872, 2.265, 12.398], [4.915, 4.986, 2.072], [1.348, 4.993, 2.672], [0.044, 8.155, 5.668], [0.763, 11.754, 10.235], [11.742, 6.782, 10.197], [9.442, 8.889, 9.825], [7.863, 14.934, 3.347], [15.152, 12.442, 7.63], [3.543, 1.325, 12.128], [9.062, 11.553, 13.769], [10.419, 2.423, 14.708], [11.831, 9.962, 8.116], [10.742, 7.286, 14.111], [8.524, 5.405, 11.888], [0.013, 5.551, 10.209], [1.996, 2.405, 8.259], [14.515, 5.649, 6.488], [13.506, 14.379, 12.928], [11.652, 2.931, 12.22], [14.256, 14.982, 1.735], [3.437, 9.992, 7.839], [9.258, 12.605, 5.847], [1.695, 3.524, 14.904], [6.706, 10.603, 3.129], [7.701, 5.356, 1.836], [2.111, 13.913, 6.79], [10.356, 14.462, 12.093], [11.658, 3.61, 7.134], [6.267, 6.587, 8.082], [7.49, 11.328, 9.323], [4.397, 10.283, 14.855], [3.963, 5.444, 11.226], [6.427, 12.508, 5.454], [4.561, 13.863, 9.287], [2.999, 11.737, 5.065], [6.611, 1.05, 1.323], [2.849, 13.475, 2.8], [6.301, 14.951, 11.157], [5.161, 12.889, 0.015], [7.105, 7.995, 5.8], [1.487, 4.245, 5.329], [3.375, 8.979, 3.333], [11.642, 12.692, 9.584], [1.05, 14.127, 13.592], [13.085, 3.029, 2.841], [0.19, 0.925, 9.739], [12.821, 13.03, 5.401], [0.566, 15.137, 4.204], [6.383, 8.593, 0.888], [2.778, 1.339, 0.948], [12.26, 15.24, 6.978], [14.312, 8.362, 0.776], [1.849, 8.011, 12.927], [11.087, 12.147, 1.62], [4.222, 1.439, 4.955], [0.853, 11.452, 14.371], [0.463, 8.218, 9.645], [14.119, 1.688, 5.726], [13.206, 3.893, 0.11], [11.625, 5.451, 3.557], [7.161, 8.088, 11.785], [15.027, 6.172, 12.939], [11.016, 8.566, 4.13], [9.977, 1.595, 10.508], [11.737, 7.132, 7.375]]}}, "notes_on_the_results": {"why_null": "Values of youngs_modulus_gpa, bulk_modulus_gpa and shear_modulus_gpa that aren't known to be sound are left out."}, "run_times": ["melt and quench on a learned NEP in LAMMPS, and an anneal on PET-MAD-S 1.6, of which only 4 hot melts are used here, 6 runs (100 atoms): 804 to 1,054 s each on 4 vCPUs (AMD EPYC).", "r²SCAN+rVV10 dynamics in the DFT code, for one of a quench's four stages, 16 runs (100 atoms): 197 to 373 s each on one H100.", "r²SCAN+rVV10 relaxation, 4 runs (100 atoms): 135 to 310 s each on 8 vCPUs (AMD EPYC, Intel Xeon).", "r²SCAN optical spectrum and HSE06 levels in the DFT code, 4 runs (100 atoms): 142 to 324 s each on 16 vCPUs (AMD EPYC, Intel Xeon).", "r²SCAN+rVV10 elastic constants in the DFT code, with the ions' moves proposed by the learned potential PET-MAD-S 1.6, 4 runs (100 atoms): 247 to 407 s each on 16 vCPUs (AMD EPYC, Intel Xeon).", "r²SCAN response to a field in the DFT code, 4 runs (100 atoms): 26 to 31 s each on one H100.", "r²SCAN+rVV10 force constants in the DFT code, along moves proposed by the learned potential PET-MAD-S 1.6, 4 runs (100 atoms): 217 to 320 s each on 16 vCPUs (AMD EPYC, Intel Xeon)."]}